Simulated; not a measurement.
{"series": "Scattering at CuAl2(001), ending in Al, with adsorbed oxygen", "what_changes": "its amount", "about": "These values are gathered from the members' own records, and the series may have further members that aren't given here. A pair of members is compared in the methods that have both. The methods disagree on it if two put it in opposite orders, each by more than any stated margin, and it's otherwise too close to tell if one is within that margin. Signs are counted likewise. A percentage is null where the mean size is within the margin. Agreement between methods doesn't show that they're right.", "quantities": [{"quantity": "drift_lost", "methods_and_checks": ["Plane-wave PAW DFT in the DFT code gave the probabilities with which the face reflects each Bloch state at the Fermi level of a half-infinite crystal into each other one. Boltzmann's equation then gave what that costs a current along the face, with the crystal's own band velocities and one mean free path for all states. Nothing is fitted. Structures were relaxed in r²SCAN (with rVV10 under a sheet), in cells about 1 nm wide, but for steps and ordered layers. A learned potential first relaxed any defects and roughness, and annealed or melted any cover that was laid at random, which may have ordered. All methods share those structures. Faces and their endings were chosen by their geometry, and not by their energies. drift_lost is 0 for a face that keeps every electron's velocity along it, and 1 for a diffuse one, and it passes 1 where electrons are turned back. One minus it is the specularity that gives a thick film the same resistivity under Fuchs' boundary condition on this crystal's own Fermi surface. That isn't the one that the free-electron formula would fit, nor the share that keeps its wavevector. The added resistivity times the thickness is for one such face on a film that is much thicker than the mean free path, and doesn't depend on that path. Both are means over the current's directions in the face, unless one is named. A point defect's cross-section is the rise in drift_lost over the flat bare face's, times the area for each defect. The atoms are frozen. Left out are roughness on scales beyond the cell, any conduction by surface states or by a covering layer itself, collisions while an electron lingers at the face, and a thin film's own quantised bands. This method missed its lab check. The main method differed from 14 measured rises in resistivity of thin single-crystal films, of 6 elemental metals, by a factor of 1.8 on average (all too low), with a guessed roughness or cover and the other face diffuse. In the one magnet it was over fourfold too low. It differed from 12 measured effects of covering or roughening a face by a factor of 2.0 on average, and on differences between one metal's covers did hardly better than predicting none. Nearly all of those measurements are from one laboratory. No compound has a firm check. Earlier calculations of scattering at faces missed too. For adsorbates in eight small cells, a cutoff of 570 eV, a thicker slab and a denser self-consistent mesh each moved drift_lost by at most 1.5%, four times the summed k-points by at most 3% (but one bare face's by 7%), and a deeper and finer relaxation by at most 6%. Cells 1.5 times as wide moved it by at most 3% for four rough faces and by +13% for an oxidised one, and raised four lone adsorbates' cross-sections by 0 to 23%. A smearing of 0.2 eV can itself change a face's reflections. Quantum wave packets, in tight-binding models fitted to DFT, were run on wide unrelaxed films 4 to 10 nm thick, with a lifetime of 15 fs. Their rise over the bulk's resistivity was the following multiple of this model's for the same finite film: 1.07 to 1.4 for rough Cu(111) and Cu(100), 1.4 to 1.6 for rough Rh(111), 1.6 to 2.4 for rough Mo(100), 0.8 to 0.9 for flat Cu(111), 1.2 to 1.3 for flat Rh(111), and 1.6 to 1.9 for flat Mo(100). On flat Cu(100) they gave a rise of 2 to 4%, where this model gives under 0.5%."], "members": [{"member": "flat and bare", "r²SCAN": 0.179, "PBEsol": 0.172, "LAK": 0.18}, {"member": "one adsorbed O in the cell", "note": "It has one in each 144 Å².", "r²SCAN": 0.324, "PBEsol": 0.326, "LAK": 0.319}, {"member": "about 8 O atoms on each nm², laid at random and annealed", "note": "Its two samples' drift_lost differs by 0.05.", "r²SCAN": 0.711, "PBEsol": 0.7, "LAK": 0.713}, {"member": "about 16 O atoms on each nm², laid at random and annealed", "r²SCAN": 0.807, "PBEsol": 0.801, "LAK": 0.81}], "agreement": {"margin": 0.02, "all methods": {"on_each_member's_sign": {"agree": 4, "disagree": 0}, "on_each_pair's_order": {"agree": 6, "disagree": 0}}, "PBEsol against r²SCAN": {"on_each_member's_sign": {"agree": 4, "disagree": 0}, "on_each_pair's_order": {"agree": 6, "disagree": 0}, "mean_difference": -0.0055, "mean_absolute_difference_as_percent_of_the_mean_size": 1.3, "mean_absolute_difference_in_changes_between_members_as_percent_of_their_mean_size": 1.8}, "LAK against r²SCAN": {"on_each_member's_sign": {"agree": 4, "disagree": 0}, "on_each_pair's_order": {"agree": 6, "disagree": 0}, "mean_difference": 0.00025, "mean_absolute_difference_as_percent_of_the_mean_size": 0.5, "mean_absolute_difference_in_changes_between_members_as_percent_of_their_mean_size": 1.1}}}]}